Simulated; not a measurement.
{"formula": "Mn3Ir", "space_group": "Cmcm", "property": "electric field gradients and quadrupole couplings", "method": {"name": "r²SCAN", "program": "dft", "known_error": "These runs use the DFT code's usual PAW data, as the ground state did."}, "notes": ["The gradients are for atoms at rest. Vzz is the tensor's principal value of largest size. A coupling is the size of eQVzz/h, for the isotope's tabulated quadrupole moment Q (Stone, IAEA, INDC(NDS)-0833, 2021). A site's number counts its element's sites in the structure's order.", "Spin–orbit coupling is left out, which can move the gradients at and beside Ir. In our tests it moved some heavy elements' by next to nothing, and Bi's in Bi₂Se₃ by over half.", "The gradients are those of the magnetic state, whose order, uneven filling of the orbitals or slight distortion can give a site a gradient or an asymmetry that the structure's symmetry forbids. Where it makes a site's atoms differ, the largest is given. An NQR line leaves out the hyperfine field of that order, which would split it.", "The remaining notes are on the crystal's structure and ground state.", "r²SCAN can give a metal moments that are too large, or that the real one lacks, and can choose the wrong order.", "r²SCAN's large moments on Mn made several metals' volumes over 5% too large in our tests."], "caution": "Some of these results are doubtful; see the notes after them.", "values": {"sites": {"Mn1": {"Vzz_1e21_V_per_m2": 2.07, "asymmetry": 0.42, "isotope": "55Mn", "quadrupole_coupling_size_MHz": 16.6, "highest_NQR_line_MHz": 4.81}, "Mn2": {"Vzz_1e21_V_per_m2": 0.99, "asymmetry": 0.06, "isotope": "55Mn", "quadrupole_coupling_size_MHz": 7.92, "highest_NQR_line_MHz": 2.37}, "Mn3": {"Vzz_1e21_V_per_m2": 3.95, "asymmetry": 0.18, "isotope": "55Mn", "quadrupole_coupling_size_MHz": 31.5, "highest_NQR_line_MHz": 9.39}, "Mn4": {"Vzz_1e21_V_per_m2": 1.82, "asymmetry": 0.56, "isotope": "55Mn", "quadrupole_coupling_size_MHz": 14.5, "highest_NQR_line_MHz": 4.12}, "Ir1": {"Vzz_1e21_V_per_m2": -3.6, "asymmetry": 0.12, "Vzz_axis": "at 71° to its shortest bond (to Mn)", "isotope": "191Ir", "quadrupole_coupling_size_MHz": 71.1, "highest_NQR_line_MHz": 35.6}, "Ir2": {"Vzz_1e21_V_per_m2": -5.83, "asymmetry": 0.96, "Vzz_axis": "along c", "isotope": "191Ir", "quadrupole_coupling_size_MHz": 115, "highest_NQR_line_MHz": 65.8}}}, "structure": {"cell": {"a": 5.482, "b": 9.271, "c": 8.839}, "sites": [["Mn", "4a", 0, 0, 0], ["Mn", "4c", 0, 0.3285, 0.25], ["Mn", "8d", 0.25, 0.25, 0], ["Mn", "8g", 0.2481, 0.571, 0.25], ["Ir", "4b", 0, 0.5, 0], ["Ir", "4c", 0, 0.8202, 0.25]], "relaxed_in": "r²SCAN", "starting_structure": "a calculated one from the Alexandria database"}, "ground_state": {"method": "r²SCAN", "program": "dft", "energy_above_hull_meV_per_atom": 9, "magnetic_order": "ferrimagnetic"}, "notes_on_the_results": {"notes": ["By Löwdin's projections in the DFT code, Ir1's d orbitals hold 8.28 electrons, and dxy + dx²−y² − (dxz + dyz)/2 − dz² is 0.00, with z along the axis of Vzz; Ir2's d orbitals hold 8.26 electrons, and dxy + dx²−y² − (dxz + dyz)/2 − dz² is −0.02, with z along the axis of Vzz. These counts move charge from anions to cations, so they compare only between sites with like neighbours, and to about 0.03 electron. A positive imbalance makes Vzz more positive, but uneven p orbitals, which aren't counted, often outweigh it.", "The gradient at Ir1 and Ir2 is less sure than the known error says.", "At Mn1, Mn2, Mn3 and Mn4, a coarser mesh of k-points may change the gradient by up to a quarter, or by 0.04 × 10²¹ V/m² where it is small.", "Where the asymmetry is near 1, Vzz's sign and axis say little.", "The remaining notes are on the crystal's structure and ground state.", "The crystal's relaxation began in space group P6_3/mmc with 16 atoms in the primitive cell, and didn't keep that symmetry.", "The crystal lies 9 meV per atom above another structure of this formula, one built by analogy with a form of Re₃Ir, in space group Pm-3m.", "A non-collinear magnetic order, of which none was calculated, is likely to be lower."]}, "run_times": {"this_property": ["r²SCAN single point with electric field gradients (16 atoms, 864 k-points, spin-polarised): 1.9 min on 16 vCPUs (Intel Xeon).", "r²SCAN single point with electric field gradients on a coarser k-mesh as a check (16 atoms, 384 k-points, spin-polarised): 59 s on 16 vCPUs (Intel Xeon).", "r²SCAN single point (16 atoms, 384 k-points, spin-polarised): 87 s on 16 vCPUs (Intel Xeon).", "Together these used 70 vCPU-minutes."]}}